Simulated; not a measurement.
{"formula": "YAuOSe", "space_group": "P4/nmm", "property": "Mössbauer parameters", "of": {"nucleus": "197Au"}, "method": {"name": "r²SCAN", "program": "dft", "known_error": "Those of linear gold(I) were 11 to 38% too small, and those of square-planar gold(III) up to 1.9 mm/s off, most of all where the measured one is near zero."}, "notes": ["Spin–orbit coupling is left out, which can move the gradients at and beside Au. In our tests it moved some heavy elements' by next to nothing, and Bi's in Bi₂Se₃ by over half.", "The line was fitted to shifts from −1.47 to +2.45 mm/s, so one outside that range may be further off."], "caution": "The crystal's structure or ground state is in some doubt; see the notes after the results.", "structure": {"origin_choice": 2, "cell": {"a": 3.916, "c": 9.56}, "sites": [["Y", "2c", 0.25, 0.25, 0.3843], ["Au", "2a", 0.75, 0.25, 0], ["O", "2b", 0.75, 0.25, 0.5], ["Se", "2c", 0.25, 0.25, 0.7837]], "relaxed_in": "r²SCAN", "starting_structure": "a guess, made by putting other elements into a known structure and scaling its cell"}, "values": {"sites": {"Au": {"isomer_shift_mm_per_s": null, "quadrupole_splitting_mm_per_s": 0.47, "Vzz_1e21_V_per_m2": 4.42, "asymmetry": 0, "Vzz_axis": "along c"}}}, "ground_state": {"method": "r²SCAN", "program": "dft", "energy_above_hull_meV_per_atom": 162, "magnetic_order": "none"}, "notes_on_the_results": {"notes": ["The parameters are for atoms at rest. Velocities are for the γ ray of 77.3 keV. The splitting has the sign of eQVzz, for the ground level's tabulated quadrupole moment Q of +547 mb (Stone, IAEA, INDC(NDS)-0833, 2021).", "At Au the isomer shift comes out as −2.54 mm/s.", "By Löwdin's projections in the DFT code, Au's d orbitals hold 9.79 electrons, and dxy + dx²−y² − (dxz + dyz)/2 − dz² is −0.01, with z along the axis of Vzz. These counts move charge from anions to cations, so they compare only between sites with like neighbours, and to about 0.03 electron. A positive imbalance makes Vzz more positive, but uneven p orbitals, which aren't counted, often outweigh it.", "The isomer shift is against a source in Pt, from the density at the nucleus by a straight line that is fitted to the measured shifts of 12 sites. It misses those by nearly a fifth of their range, so the shift isn't given as a value.", "The remaining notes are on the crystal's structure and ground state.", "In our tests on compounds of Rh, Ir, Pd, Pt or Au with oxygen or a halogen, so narrow a gap in r²SCAN was typically 45 to 65% narrower than HSE06's, which may itself be too wide."]}, "run_times": {"this_property": ["r²SCAN single point with electric field gradients (8 atoms, 256 k-points): 22 s on 4 vCPUs (Intel Xeon).", "r²SCAN single point (8 atoms, 256 k-points): 13 s on 4 vCPUs (AMD EPYC).", "Together these used 2.3 vCPU-minutes."]}}